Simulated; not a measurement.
{"formula": "BaCu4F12", "space_group": "Im-3m", "property": "Bader charges", "method": {"name": "r²SCAN, with Bader's analysis of the density", "program": "our DFT code", "known_error": "In our tests on over 100 crystals, our DFT code's and VASP's mean charges of an element differed by 0.01 e in the median, and by about 0.3 e at most, in perchlorates, where our DFT code's match a calculation with all the electrons."}, "notes": ["A Bader charge is not an oxidation state: in a salt it's usually smaller, and in an alloy it also counts how the atoms share the space.", "Our own script averages the atoms' charges, and gives any maximum of the density on a bond between two like atoms of a non-metal or metalloid to those atoms.", "Electrons between the atoms, as in an electride, count as an atom's unless the density has a maximum there.", "The remaining notes are on the crystal's structure and ground state.", "Without a U, r²SCAN can turn an insulating oxide or halide with moments into a metal.", "r²SCAN can give a metal moments that are too large, or that the real one lacks, and can choose the wrong order."], "caution": "The crystal's structure or ground state is in some doubt; see the notes after the results.", "values": {"mean_charges_e": {"Ba": 1.71, "Cu": 1.63, "F": -0.69}, "mean_basin_volumes_Å3": {"Ba": 19.8, "Cu": 7.7, "F": 14.0}}, "structure": {"cell": {"a": 7.769}, "sites": [["Ba", "2a", 0, 0, 0], ["Cu", "8c", 0.25, 0.25, 0.25], ["F", "24h", 0, 0.2459, 0.2459]], "relaxed_in": "r²SCAN", "starting_structure": "a calculated one from the Alexandria database"}, "ground_state": {"method": "r²SCAN", "program": "our DFT code", "energy_above_hull_meV_per_atom": 50, "magnetic_order": "antiferromagnetic", "kind_of_order_is_decided_in_this_method": false}, "notes_on_the_results": {"notes": ["The basins leave out 7% of the cell, where the density is under 0.001 electrons per bohr³.", "The remaining notes are on the crystal's structure and ground state.", "The magnetic order is in doubt, since the runs that ranked the orders may have filled the orbitals differently.", "In its magnetic order, a distortion strains the crystal by up to 2.3%, which is averaged out in the structure that is given."]}, "run_times": {"this_property": ["Our DFT code, r²SCAN single point with Bader charges (17 atoms, 864 k-points, spin-polarised): 76 s on 16 vCPUs (AMD EPYC)."]}}